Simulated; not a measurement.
{"formula": "KPbMnCl6", "space_group": "C2/c", "property": "band gap", "method": {"name": "HSE06, without phonons or spin–orbit coupling, but for the values that name the coupling", "program": "dft", "known_error": "In our tests on 44 magnetic insulators of 3d metals, HSE06 missed the measured gap, mostly an edge of absorption, by 0.7 eV on average, and was usually too wide."}, "notes": ["That is with the moments along c, and is only an estimate, since a magnet's band edges may be other states in the two methods.", "Coordinates of k are in the reciprocal axes of the conventional cell.", "The remaining notes are on the crystal's structure and ground state.", "r²SCAN+U+rVV10 can choose the wrong magnetic order, or give one to a crystal that really has none.", "With a U, an order of the d orbitals can distort a crystal far more than it really does."], "caution": "The crystal's structure or ground state is in some doubt; see the notes after the results.", "values": {"band_gap_eV": 1.68, "gap_type": "direct", "valence_top_at": "zone-boundary point k = (0, 1, 0)", "conduction_bottom_at": "zone-boundary point k = (0, 1, 0)", "least_direct_gap_eV": 1.68, "band_gap_with_spin_orbit_eV": 1.67, "sizes_of_the_largest_moments_within_atomic_spheres_μB": {"Mn": 3.74}}, "structure": {"cell": {"a": 7.119, "b": 12.156, "c": 12.118, "beta": 92.53}, "sites": [["K", "4a", 0, 0, 0], ["Pb", "4e", 0, 0.3232, 0.25], ["Mn", "4e", 0, 0.667, 0.25], ["Cl", "8f", 0.1243, 0.4663, 0.8678], ["Cl", "8f", 0.1447, 0.1985, 0.8617], ["Cl", "8f", 0.2052, 0.1707, 0.3694]], "relaxed_in": "r²SCAN+U+rVV10 (U = 1.7 eV on Mn)", "starting_structure": "a calculated one from the Alexandria database"}, "ground_state": {"method": "r²SCAN+U+rVV10", "program": "dft", "energy_above_hull_meV_per_atom": 72, "band_gap_eV": 0.72, "band_gap_with_spin_orbit_eV": 0.71, "magnetic_order": "ferromagnetic", "kind_of_order_is_decided_in_this_method": false}, "notes_on_the_results": {"notes": ["Both edges belong to the majority spin.", "The gap with spin–orbit coupling is HSE06's, less the 0.01 eV that the coupling takes from the gap in r²SCAN+U+rVV10 on this structure.", "The coupling changes the ground state's gap by at most a third, and on average narrows its direct gaps by under a third of the least one, so the bands are taken not to be inverted by it.", "The remaining notes are on the crystal's structure and ground state.", "The crystal's relaxation began in space group P-31c with 18 atoms in the primitive cell, and didn't keep that symmetry.", "The magnetic order is undecided, since the lowest states are too close to rank with confidence. The spins lie 7.0 Å or more apart and hardly couple, so they would be paramagnetic at all but the lowest temperatures.", "The gap depends on the order: in r²SCAN+U+rVV10 and on the same k-points, another state, with opposed spins and no net moment, has a gap that is 0.12 eV wider."]}, "run_times": {"this_property": ["HSE06 single point with band energies (18 atoms, 18 k-points, bands at 5 k-points, spin-polarised): 91 s on 16 vCPUs (Intel Xeon)."]}}